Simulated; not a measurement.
{"formula": "YBi2S4Cl", "space_group": "C2/m", "property": "refractive index and optical absorption", "method": {"name": "r²SCAN+rVV10 by independent particles, moved to HSE06's gap, without excitons, local fields, phonons or spin–orbit coupling", "program": "dft", "known_error": "In our tests on 54 crystals with direct gaps over 1.2 eV, it missed the refractive index measured below the gap by 3% on average, while Abbe numbers were about a quarter too high, and absorption near the edge was often only half the measured."}, "notes": ["Local fields would lower the index and the absorption most for light polarised perpendicular to its layers. In our tests on four layered semiconductors, that index less the one within the layers was 0.2 to 0.6 too high, so a large birefringence may be half the real one, and a small one many times too small or of the wrong sign. If p, d or f levels of Bi form a band edge, spin–orbit coupling mixes them, which can shrink the spread between polarisations.", "The onsets share the error of HSE06's gap. In our tests on 56 compounds of Tl, Pb or Bi, HSE06 without spin–orbit coupling missed the measured gap by 0.5 eV on average, and was usually too wide.", "Coordinates of k are in the reciprocal axes of the conventional cell.", "The remaining notes are on the crystal's structure and ground state.", "Without spin–orbit coupling, the gap in r²SCAN+rVV10 of a compound of Pb, Bi or Po can be far wider than the real one, as it is in PbTe and Bi₂Te₃.", "With spin–orbit coupling a gap in r²SCAN+rVV10 is usually too narrow, so it needn't be nearer the real one than the gap without."], "caution": "Some of these results are doubtful; see the notes after them.", "values": {"refractive_index_at_long_wavelengths": 2.85, "electronic_permittivity": 8.1, "refractive_index_at_589_nm": 3.1, "refractive_index_at_589_nm_by_polarisation": {"at 7° from a": 2.99, "nearly perpendicular to the ab plane": 3.16, "along b": 3.16}, "birefringence_at_long_wavelengths": 0.139, "birefringence_at_589_nm": 0.174, "abbe_number": null, "onset_of_direct_absorption_at_1_per_μm_eV": 2.94, "onset_above_band_gap_eV": 0.49, "onset_of_direct_absorption_at_10_per_μm_eV": 3.39, "direct_absorption_at_589_nm_per_μm": 0, "efficiency_of_an_ideal_solar_cell_0.5_μm_thick_by_direct_absorption_percent": 4.9}, "structure": {"cell": {"a": 12.701, "b": 3.965, "c": 8.414, "beta": 114.09}, "sites": [["Y", "2a", 0, 0, 0], ["Bi", "4i", 0.2065, 0, 0.7189], ["S", "4i", 0.1669, 0, 0.3282], ["S", "4i", 0.3713, 0, 0.0549], ["Cl", "2d", 0, 0.5, 0.5]], "relaxed_in": "r²SCAN+rVV10", "starting_structure": "a calculated one from the Open Quantum Materials Database"}, "ground_state": {"method": "r²SCAN+rVV10", "program": "dft", "energy_above_hull_meV_per_atom": 43, "magnetic_order": "none"}, "notes_on_the_results": {"notes": ["Every transition is moved up by 0.50 eV, which makes the least direct gap 2.75 eV, as in HSE06. The band gap in HSE06 is 2.45 eV, and without phonons nothing is absorbed between the two.", "The transition across r²SCAN+rVV10's least direct gap, at the zone-boundary point k = (1, 0, 0), is allowed: its Kane energy 2|p|²/m is 1.35 eV, as a mean over polarisations.", "Some polarisation reaches 1 per μm at 2.80 eV, and at 3.24 eV all of them do, a spread of 0.45 eV. The first polarisation lies at 16° from c and the last along b, 90° apart.", "Up to 10 eV, the mean ε₂, smoothed by 0.1 eV, has a peak of 20 at 4.4 eV.", "The mean index rises by 0.2348 from 656 to 486 nm, for an Abbe number of 9.0, which doesn't count, since with phonons the crystal would absorb some of that light across its indirect gap.", "Sunlight (AM1.5G) offers 6.8 mA/cm² above the band gap of 2.45 eV, of which a film 500 nm thick on a mirror, with no reflection at its front, absorbs 2.5 by direct transitions. With only the radiative loss of a perfect absorber with that gap, a film's efficiency would be 4.9%.", "Spin–orbit coupling, which is left out, narrows the least direct gap by 0.49 eV, and may move the onsets by as much. A solar cell's efficiency could be far from this one."]}, "run_times": {"this_property": ["HSE06 single point with band energies (8 atoms, 60 k-points, bands at 6 k-points): 29 s on 16 vCPUs (Intel Xeon).", "r²SCAN+rVV10 single point with independent-particle optics (8 atoms, 108 k-points, 78 bands, k·p interpolation between the k-points): 50 s on 4 vCPUs (Intel Xeon).", "r²SCAN+rVV10 single point with independent-particle optics (8 atoms, 108 k-points, 1 k-point for the optics, 20 empty bands): 35 s on 4 vCPUs (Intel Xeon).", "Together these used 13 vCPU-minutes."]}}